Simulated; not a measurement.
{"formula": "Na2Se3", "space_group": "Pnma", "property": "point defect", "of": {"defect": "F on Se's site", "site": ["Se", "4c", 0.2455, 0.25, 0.843]}, "method": {"name": "r²SCAN supercell at one k-point, searched from several starting structures in PBEsol, corrected for its size, and set against HSE06's band edges", "program": "VASP 6.6.1, with our DFT code for the band edges and the permittivity, and pydefect 0.10.1 for the correction", "known_error": "Twenty donors' levels were 0.15 eV from measured ones on average, but the seven deeper than 0.1 eV were 0.4 off and the worst 1.4, and localised holes were up to 0.8 eV too deep; formation energies were 0.5 eV off for Schottky and Frenkel pairs, nearly all in halides, and a like calculation of neutral oxygen vacancies was 0.8 eV off."}, "notes": ["Charges from +1 to −1 were calculated, in a supercell of 80 atoms whose images lie 11.9 Å apart. There, at one mean-value k-point, away from Γ, VASP relaxed twelve defect structures with PBEsol, and then, with r²SCAN, the best at each charge that the defect held. A relaxation stops, often at its first step in the second functional, once it is predicted to gain under 4 meV more in the first or 8 meV in the second, and that gain is counted. One that runs out of steps may have up to 50 meV left. The size correction (after Kumagai and Oba) uses a static permittivity of 6.0 to 18.8 by axis. Of two sites it is on the one that is lowest at a charge of +1, by 0.08 eV in PBEsol. Its other charges were started only there, and on another site its levels may differ.", "F₂ is taken as no richer than at 1000 K and 1 bar, and all else is at 0 K."], "caution": "Some of these results are doubtful; see the notes after them.", "structure": {"cell": {"a": 14.012, "b": 8.409, "c": 4.204}, "sites": [["Na", "8d", 0.1216, 0.0265, 0.2003], ["Se", "4c", 0.0204, 0.25, 0.647], ["Se", "4c", 0.2455, 0.25, 0.843], ["Se", "4c", 0.3813, 0.25, 0.197]], "relaxed_in": "r²SCAN", "starting_structure": "a guess, made by putting other elements into another crystal's structure, and relaxing or resizing it with learned potentials"}, "values": {"host_band_gap_eV": 1.4, "stable_charges": [1, 0, -1], "transition_levels": [{"charges": "+1/0", "above_valence_band_eV": 0.32, "below_conduction_band_eV": 1.07}, {"charges": "0/-1", "above_valence_band_eV": 0.33, "below_conduction_band_eV": 1.07}], "formation_energy_with_fermi_level_at_valence_band_top_eV": {"+1": 1.4, "0": 1.73, "-1": 2.05}, "formation_energy_with_fermi_level_in_mid_gap_eV": 1.36, "growth_for_these_energies": {"favours_the_defect": "most", "chemical_potentials_from_elements_at_0_K_eV": {"F": -3.96, "Se": -0.05}, "in_equilibrium_with": ["solid NaSe₂ from the Materials Project", "solid NaF from the Materials Project"]}, "unpaired_electrons": {"+1": 0, "0": 1, "-1": 0}}, "ground_state": {"method": "r²SCAN", "program": "our DFT code", "energy_above_hull_meV_per_atom": 0, "magnetic_order": "none"}, "notes_on_the_results": {"notes": ["Aligned by the mean electrostatic potential, HSE06's valence-band top lies 0.36 eV below r²SCAN's, and its conduction-band bottom 0.24 eV above r²SCAN's, whose gap is 0.79 eV with the supercell's settings. Unless it is said below, a deep level stays put while those edges move, so its depth changes by that edge's shift.", "At the level (0/−1) the hole is localised on a bonded pair of Se that were 2.44 Å apart. Its energy is taken from the orbital that it empties, in the distorted cell with that orbital filled, since r²SCAN would spread it out, and moves with the valence-band top from r²SCAN to HSE06. In our tests holes that spread this far over their neighbours came out 0.2 to 0.3 eV too deep in a cell of the usual size. So this acceptor may really be shallow.", "At a charge of +1, it has 4 Na at 2.33 to 2.62 Å, where Se had 1 Se at 2.42 Å (of which 1 Se is now 2.86 Å away), and lies 0.5 Å off the site, and one Se atom has moved 0.8 Å away from the defect's site. At a charge of −1, it has 4 Na at 2.29 to 2.40 Å, where Se had 1 Se at 2.42 Å (of which 1 Se is now 3.62 Å away), and lies 0.5 Å off the site, and one Se atom has moved 1.3 Å away from the defect's site. At a charge of 0 the defect has the localised hole. It is shared by two Se that were already bonded, and hold 30% and 23% of its orbital. Their bond shortens from 2.44 to 2.36 Å. The first Se's 6 bonds to Na, of 2.86 to 3.11 Å, lengthen by between 0.03 and 0.15 Å.", "The following capture's numbers are only for information, and aren't settled, since the carrier is loosely trapped, and in GaN such a one's emission came out 0.8 eV too low. At a charge of 0 the defect can capture an electron from the conduction-band bottom, which frees 1.07 eV. The atoms then move, by 2.7 amu^½ Å in mass-weighted distance, and give 0.28 eV to phonons, so the emission peaks at 0.79 eV. Of that relaxation, 0.11 eV is the correction for the cell's size, mostly for the ions' polarisation beyond it. The motion and its forces are only those within the cell. By the forces that set off that motion, the phonons' mean energy is 21 meV, and so the Huang–Rhys factor is 13. That makes the band 0.18 eV wide at half its height in the cold, and 0.29 eV at 300 K. The two states' parabolas cross 0.57 eV up, which is the classical barrier to capture without light. Any error in HSE06's gap passes into these energies.", "It didn't settle on every site, so a lower one may have been missed.", "The charge 0 is stable by only 0.01 eV, which is within this method's error, so it may not be stable at all. Only the nearest neighbours are listed, so longer bonds may be left out.", "The remaining notes are on the crystal's structure and ground state.", "Learned potentials relaxed some other structures of this formula and put them higher, and DFT didn't calculate them, so one may still be lower.", "At its size, the gap in r²SCAN is typically 20 to 40% too narrow, by our tests, and can be under half the real one."]}, "run_times": {"this_property": ["Our DFT code, r²SCAN single point (20 atoms, 30 k-points): 29 s on 4 vCPUs (Intel Xeon).", "Our DFT code, HSE06 single point with band energies (20 atoms, 32 k-points, bands at 2 k-points): 2.7 min on 32 vCPUs (Intel Xeon).", "Our DFT code, r²SCAN single point with band energies (20 atoms, 42 k-points, bands at 4 k-points): 45 s on 4 vCPUs (Intel Xeon).", "Our DFT code, r²SCAN DFPT Γ-point phonons, permittivity and Born charges with their ground state (20 atoms, 48 k-points, further k-points of its own for the field's response): 3.3 min on 16 vCPUs (Intel Xeon).", "Our DFT code, r²SCAN DFPT Γ-point phonons with their ground state (20 atoms, 180 k-points): 4.6 min on 16 vCPUs (Intel Xeon).", "pydefect, finite-size charge corrections, 27 runs: 2 to 6 s each on 4 vCPUs, summing to 99 s.", "Its runs, timed or not, include those on the perfect crystal, and any on an element, but not those behind its hull of competing phases."]}}